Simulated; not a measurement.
{"formula": "La4Ge2N", "space_group": "Cmce", "property": "orbital make-up of the electronic states", "method": {"name": "r²SCAN, with Löwdin's projections of the states", "program": "our DFT code", "known_error": "In our tests on 61 crystals, our DFT code and VASP agreed within 0.05 eV on a centre and 1 point on a share nine times in ten, but another choice of orbitals often changes a share by 10 to 60% of itself, and typically moves a centre by 0.1 eV, or by 0.3 for an early metal's d and 0.7 for a metal's p."}, "notes": ["Our DFT code projects the states on free atoms' orbitals, made orthogonal by Löwdin's method, and our own script averages over energy, so counts and shares are approximate.", "A shell's centre is the mean energy of the middle 80% of its filled states, over all its element's atoms, and its marks are the means around their 10% and 90% points. Its count includes its share of the bonds, so a formally empty shell has one too.", "What a shell has below the lowest energy that is counted, as in the 2s bands of N, O and F, is left out, so its count can be short.", "Energies are from the Fermi level, and states are counted down to −12 eV, or −17 for Ge 4s. A shell may have gaps between its marks, so its centre is a mean and needn't be a level. Weight in a distant band can pull a mark far out, and the centre too.", "Densities of states are of both spins, and are converged to about 5%, except beside narrow peaks and in dips. Those at the Fermi level are averaged over about 0.1 eV, so beside a steep edge they take in its tail.", "The rest of the states lies in shells that aren't named, such as most elements' outer s, or in no orbital, as between the atoms. Most metals' empty p shells aren't projected on, so their neighbours' counts and shares take in part of that weight.", "The d shell of La is wide enough to take in part of the neighbours' states, so its weight in the filled states and at the Fermi level can be too high.", "The f shell of La is empty in the free atom, so its count is mixed in from other states, and its weight in the filled states and at the Fermi level depends much on the projection."], "structure": {"cell": {"a": 6.852, "b": 15.816, "c": 7.161}, "sites": [["La", "8e", 0.25, 0.0181, 0.25], ["La", "8f", 0, 0.1748, 0.9451], ["Ge", "8f", 0, 0.1352, 0.5261], ["N", "4a", 0, 0, 0]], "relaxed_in": "r²SCAN", "starting_structure": "a calculated one from the Alexandria database"}, "values": {"filled_shells": {"La 5d": {"electrons_per_atom": 1.8, "centre_eV": -2.19, "lower_mark_eV": -5.8, "upper_mark_eV": -0.6}, "La 4f": {"electrons_per_atom": 0.2, "centre_eV": -1.88, "lower_mark_eV": -4.0, "upper_mark_eV": -0.5}, "Ge 4s": {"electrons_per_atom": 1.4, "centre_eV": -7.92, "lower_mark_eV": -8.2, "upper_mark_eV": -7.6}, "Ge 4p": {"electrons_per_atom": 3.1, "centre_eV": -1.72, "lower_mark_eV": -2.6, "upper_mark_eV": -1.0}, "N 2p": {"electrons_per_atom": 3.9, "centre_eV": -3.19, "lower_mark_eV": -4.1, "upper_mark_eV": -1.9}}, "states_at_the_fermi_level_per_eV_per_atom": 0.58, "mean_states_per_eV_per_atom_in_ranges_from_the_fermi_level": {"−1.5 to 0 eV": 0.52, "−0.3 to 0 eV": 0.38, "0 to 0.3 eV": 0.87, "0 to 1.5 eV": 1.14}, "shares_at_the_fermi_level_percent": {"La 5d": 79, "La 4f": 9, "Ge 4p": 7, "N 2p": 1, "the rest": 4}, "states_at_the_fermi_level_per_eV_per_atom_of_its_element": {"La 5d": 0.81, "La 4f": 0.088, "Ge 4s": 0.009, "Ge 4p": 0.15, "N 2p": 0.039}}, "ground_state": {"method": "r²SCAN", "program": "our DFT code", "energy_above_hull_meV_per_atom": 50, "magnetic_order": "none"}, "notes_on_the_results": {"notes": ["Within 1.5 eV of the Fermi level the density of states, per eV and atom and averaged over about 0.1 eV, is highest (2.99) at the upper end of that range. Within 1.5 eV of the Fermi level it is lowest (0.051) at −0.55 eV."]}, "run_times": {"this_property": ["Our DFT code, r²SCAN single point with density of states (14 atoms, 180 k-points, 1,089-point k-mesh for the density of states): 61 s on 16 vCPUs (AMD EPYC)."]}}